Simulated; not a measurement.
{"formula": "CoNi4Cu", "space_group": "P4/mmm", "property": "relaxed structure and formation energy", "method": {"name": "r²SCAN", "program": "dft", "known_error": "On magnetic metals in our tests, it missed measured formation enthalpies by 0.08 eV per atom and volumes by 2% on average. Its competing phases and elements may have used any of our builds. Put on one zero, their energies agreed within 0.13 meV per atom in nine of ten, but about one magnetic run in fifty ended in another state."}, "notes": ["A learned potential took the relaxation's first steps, and DFT finished it. No distortion of lower symmetry was looked for, except any that an order of spins or orbitals brings, so the crystal may be unstable against one.", "The hull is built from a list of measured and predicted phases of these elements, in the same method. Most of those were relaxed by a learned potential and then loosely by DFT, which in a few left the potential's cell as it was.", "In our tests the cohesive energies of 22 transition metals missed by 0.4 eV per atom on average, and a compound carries its elements' errors in proportion.", "The states at the Fermi level are averaged over about 0.1 eV.", "A label such as Ni1 counts that element's sites, in the structure's order.", "The formation energy is relative to ferromagnetic fcc Co (lower in r²SCAN than its usual form), ferromagnetic fcc Ni and fcc Cu.", "Our list of phases has no other structure of this formula, so none was compared.", "r²SCAN puts the magnetic metals Cr, Fe and Co too low in energy beside many of their compounds, so one that has been made can seem unstable, most of all where that element is among its competing phases. In our tests, the formation energies of CoSb, Co₂P, Zr₂Co, HfCo₂, FeGe, FeSi and Cr₃Si lay about 0.1 to 0.2 eV per atom above measured ones, but those of Pt's alloys with Cr or Fe (CrPt₃, FePt, FePt₃ and Fe₃Pt) lay about as far below.", "r²SCAN can give a metal moments that are too large, or that the real one lacks, and can choose the wrong order."], "caution": "Some of these results are doubtful; see the notes after them.", "values": {"formation_energy_eV_per_atom": 0.028, "energy_above_hull_meV_per_atom": 37, "cohesive_energy_eV_per_atom": 4.51, "band_gap_eV": 0.0, "states_at_fermi_level_per_eV_per_atom": 1.18, "unenhanced_sommerfeld_coefficient_mJ_per_K2_per_mol_of_atoms": 2.77, "density_g_per_cm3": 9.28, "volume_Å3_per_atom": 10.66, "magnetic_order": "ferromagnetic", "kind_of_order_is_decided_in_this_method": false, "net_moment_μB_per_formula_unit": 4.37, "dimensions_of_bonding": 3, "is_polar": false, "nearest_neighbours_Å": {"Ni–Ni": 2.45, "Co–Co": 2.46, "Cu–Cu": 2.46}, "neighbours": {"Co": "4 Co at 2.46 Å and 8 Ni at 2.47 Å [cuboctahedron]", "Ni1": "8 Ni (4 at 2.45 and 4 at 2.46 Å) and 4 Cu at 2.50 Å [cuboctahedron]", "Ni2": "8 Ni (4 at 2.45 and 4 at 2.46 Å) and 4 Co at 2.47 Å [cuboctahedron]", "Cu": "4 Cu at 2.46 Å and 8 Ni at 2.50 Å [cuboctahedron]"}, "lowest_mixture_of_other_formulas": [{"formula": "CoNi8", "space_group": "I4/mmm", "share_of_atoms": 0.643, "formation_energy_eV_per_atom": -0.007, "structure_is_from": "Alexandria"}, {"formula": "CoNi", "space_group": "Pmma", "share_of_atoms": 0.191, "formation_energy_eV_per_atom": -0.024, "structure_is_from": "our own calculations"}, {"formula": "Cu", "share_of_atoms": 0.167}], "energy_above_that_mixture_meV_per_atom": 37}, "structure": {"cell": {"a": 2.461, "c": 10.556}, "sites": [["Co", "1a", 0, 0, 0], ["Ni", "2g", 0, 0, 0.3297], ["Ni", "2h", 0.5, 0.5, 0.1659], ["Cu", "1d", 0.5, 0.5, 0.5]], "relaxed_in": "r²SCAN", "before_relaxation": {"source": "a calculated one from the Alexandria database", "space_group": "P4/mmm", "cell": {"a": 2.486, "c": 10.687}, "sites": [["Co", "1a", 0, 0, 0], ["Ni", "2g", 0, 0, 0.3288], ["Ni", "2h", 0.5, 0.5, 0.1639], ["Cu", "1d", 0.5, 0.5, 0.5]]}}, "notes_on_the_results": {"notes": ["The relaxed crystal is itself among the listed phases, one from Alexandria.", "The magnetic order is undecided, since the lowest states are too close to rank with confidence."]}, "run_times": {"relaxation_and_ground_state": ["The learned potential PET-OMat, first guess at the structure, which DFT may not use (6 atoms): 8 s on 4 vCPUs (AMD EPYC).", "r²SCAN single point, 13 runs: from 10 s (6 atoms, 243 k-points, spin-polarised) to 55 s (12 atoms, 392 k-points, spin-polarised, light settings) on 4 vCPUs (AMD EPYC), summing to 4.5 min.", "r²SCAN single point, 3 runs (spin-polarised): from 25 s (12 atoms, 675 k-points) to 38 s (24 atoms, 192 k-points, light settings) on 16 vCPUs (AMD EPYC), summing to 89 s.", "r²SCAN relaxation (6 atoms, 576 k-points, spin-polarised, 5 steps): 26 s on 4 vCPUs (AMD EPYC).", "r²SCAN relaxation, 4 runs (spin-polarised): from 15 s (6 atoms, 1,350 k-points, 5 steps) to 36 s (12 atoms, 288 k-points, 6 steps) on 16 vCPUs (AMD EPYC), summing to 1.8 min.", "r²SCAN single point, 6 runs (12 atoms, spin-polarised, light settings): from 22 s (384 k-points) to 53 s (392 k-points) on 16 vCPUs (AMD EPYC), summing to 4.1 min.", "r²SCAN single point (12 atoms, 384 k-points, spin-polarised, light settings): 69 s on 4 vCPUs (AMD EPYC).", "r²SCAN single point with band energies (6 atoms, 1,568 k-points, bands at 304 k-points, spin-polarised): 16 s on 16 vCPUs (AMD EPYC).", "Together these used 2.5 vCPU-hours."]}}